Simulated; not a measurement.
{"subject": "Segregation of Cl in place of Al to the coincidence interface of NiAl(110) with Ta-terminated WC-type TaN(0001)", "series": ["Guests in place of Al at the coincidence interface of NiAl(110) with Ta-terminated WC-type TaN(0001), in which the guest changes", "Cl in place of Al at the interfaces of NiAl (CsCl type), in which the other material or the faces that meet changes"], "method": "Plane-wave PAW r²SCAN, at a cutoff of 510 eV, with no spin–orbit coupling, zero-point energy or entropy. The periodic cell has 296 sites and one guest for every 1.51 nm² of the interface, 11.8 Å from its images. Its size is fixed, and its second interface, whose atoms are held, is 12.5 Å away across the NiAl. The learned potential PET-MAD proposed forms at the interface from 102 starts. r²SCAN relaxed 7 of those forms, mostly the likeliest to be lowest. The perfect crystal, in a cell of 128 sites, was searched likewise. Throughout, the perfect crystal included, the guest replaces one Al atom. It may prefer another sort of site, which isn't compared here. A guest beside a vacancy wasn't tried, and a large one may lie lower there. Nor was it tried on the sites of the TaN or inside that, where it may lie lower. Relaxations ran to 0.015 eV/Å, looser than the program's default, on 3 k-points with a Gaussian smearing of 0.25 eV. Each energy is a single point on 17 k-points, at a smearing of 0.15 eV, with a search for lower electronic states, extrapolated to no smearing. In those the program solves a few k-points and interpolates to the rest, which isn't its default, and the search's trials take a coarser mesh. The other cells' meshes are about as dense. The other methods are such single points on r²SCAN's lowest structures, scaled to their own volume of NiAl: PBEsol (480 eV, lengths × 0.9993) and RPBE (480 eV, lengths × 1.0186). Neighbours are an element's atoms up to 1.25 times as far as its nearest. A segregation energy is a form's energy less that of the guest's lowest form in the perfect crystal, so a negative one means that the interface binds it. Whether the guest would dissolve or precipitate isn't tested.", "known_errors": "In our tests on 6 cases at interfaces, twice the area moved the lowest segregation energy by 0.04 eV on average (8% of the mean size, and at most 0.11 eV), and the change in the work of separation by 0.07 eV on average (8% of the mean size, and at most 0.18 eV). Harder searches on other potentials found a form over 0.05 eV lower, in the bulk or at the interface, in none of 20 random cases, and on the faces in 4 of 20. None of those tests had a compound wire or SiO2. ", "lab_check": "Too few measurements could be compared to pass or fail our segregation energies at interfaces. Against the only one, a loosely measured enthalpy at Al's interface with Al₂O₃, r²SCAN bound the guest too weakly, by 57% of the measured size.", "clean_interface": {"method": "r²SCAN", "surface_cells_of_wire_and_partner": [13, 20], "angle_between_their_shortest_lattice_vectors_deg": 16.1, "wire_strain_percent": 0, "partner_principal_strains_percent": [1.5, -0.6], "wire_thickness_A": 12.5, "partner_thickness_A": 11.0, "wire_atoms_in_a_full_layer": 26, "wire_atoms_added_at_the_interface": 0, "wires_outer_layers": [{"atoms": 26, "spacing_from_the_partners_first_layer_A": 2.31}], "pairs_across_the_interface": {"Al-N": {"shortest_A": 3.79}, "Al-Ta": {"shortest_A": 2.63, "within_3.49_A": {"pairs_per_nm2": 24.5, "mean_A": 2.92}}, "Ni-N": {"shortest_A": 3.62}, "Ni-Ta": {"shortest_A": 2.47, "within_3.53_A": {"pairs_per_nm2": 26.5, "mean_A": 2.9}}}, "work_of_separation_J_m2": 4.13, "work_of_parting_one_layer_within_the_wire_J_m2": 3.11, "found_by": "learned potentials' searches over translations and the number of the wire's formula units, with the lowest forms relaxed in r²SCAN. The orientation and termination were chosen, and the interface was kept sharp."}, "in_the_perfect_crystal": [{"form": "in place of Al", "r²SCAN": {"site_without_the_guest": {"neighbours": "8 Ni at a mean 2.48 Å and 6 Al at a mean 2.86 Å", "Voronoi_volume_A3": 11.7}, "guest_off_that_site_A": 0.5, "guest_to_neighbours_A": {"Ni": [2.34, 2.34, 2.34, 2.34, 2.87, 2.88, 2.88, 2.88], "Al": [2.5, 2.96, 2.96, 2.96, 2.96]}, "guest_Voronoi_volume_A3": 12.7, "largest_move_of_the_host_A": 0.13, "guest_Bader_charge_e": -0.74}}], "at_the_interface": [{"form": "in place of Al, 0.5 Å from the plane", "such_places_per_nm2": 0.66, "r²SCAN": {"site_without_the_guest": {"neighbours": "6 Ni at a mean 2.49 Å, 4 Al at a mean 2.79 Å and 3 Ta at a mean 3.02 Å", "Voronoi_volume_A3": 12.9}, "guest_off_that_site_A": 1.4, "guest_to_neighbours_A": {"Ni": [2.13, 2.58], "Ta": [2.36, 2.4, 2.52], "Al": [2.87, 2.95, 3.04, 3.29]}, "guest_Voronoi_volume_A3": 14.8, "largest_move_of_the_host_A": 0.65, "guest_Bader_charge_e": -0.83, "segregation_energy_eV": -1.9}}, {"form": "in place of Al, 0.5 Å from the plane (the roomiest site)", "such_places_per_nm2": 0.66, "r²SCAN": {"site_without_the_guest": {"neighbours": "6 Ni at a mean 2.53 Å, 4 Al at a mean 2.92 Å and 3 Ta at a mean 2.93 Å", "Voronoi_volume_A3": 13.6}, "guest_off_that_site_A": 0.82, "guest_to_neighbours_A": {"Ni": [2.33, 2.67], "Ta": [2.39, 2.41, 2.52], "Al": [2.91, 2.95, 3.24, 3.25], "N": [3.15]}, "guest_Voronoi_volume_A3": 15.1, "largest_move_of_the_host_A": 0.36, "guest_Bader_charge_e": -0.8, "segregation_energy_eV": -1.72}}, {"form": "in place of Al, 0.5 Å from the plane", "such_places_per_nm2": 0.66, "r²SCAN": {"site_without_the_guest": {"neighbours": "6 Ni at a mean 2.53 Å, 4 Al at a mean 2.80 Å and 3 Ta at a mean 2.88 Å", "Voronoi_volume_A3": 13.0}, "guest_off_that_site_A": 0.79, "guest_to_neighbours_A": {"Ni": [2.38, 2.45, 2.89], "Ta": [2.4, 2.41, 2.45], "Al": [2.78, 3.09, 3.1], "N": [3.09]}, "guest_Voronoi_volume_A3": 14.3, "largest_move_of_the_host_A": 0.26, "guest_Bader_charge_e": -0.83, "segregation_energy_eV": -1.57}}, {"form": "in place of Al, 0.5 Å from the plane", "such_places_per_nm2": 0.66, "r²SCAN": {"site_without_the_guest": {"neighbours": "6 Ni at a mean 2.49 Å, 3 Ta at a mean 2.93 Å and 4 Al at a mean 2.90 Å", "Voronoi_volume_A3": 13.1}, "guest_off_that_site_A": 0.85, "guest_to_neighbours_A": {"Ni": [2.24, 2.68], "Ta": [2.38, 2.41, 2.44], "Al": [2.9, 3.02, 3.37, 3.42]}, "guest_Voronoi_volume_A3": 14.5, "largest_move_of_the_host_A": 0.32, "guest_Bader_charge_e": -0.83, "segregation_energy_eV": -1.47}}, {"form": "in place of Al, 0.5 Å from the plane", "such_places_per_nm2": 0.66, "r²SCAN": {"site_without_the_guest": {"neighbours": "6 Ni at a mean 2.52 Å, 4 Al at a mean 2.92 Å and 3 Ta at a mean 2.87 Å", "Voronoi_volume_A3": 13.3}, "guest_off_that_site_A": 0.7, "guest_to_neighbours_A": {"Ta": [2.38, 2.4, 2.45], "Ni": [2.55, 2.67, 2.83, 3.06, 3.13], "Al": [2.87, 3.12, 3.39, 3.41, 3.54], "N": [3.11]}, "guest_Voronoi_volume_A3": 14.9, "largest_move_of_the_host_A": 0.21, "guest_Bader_charge_e": -0.79, "segregation_energy_eV": -1.28}}, {"form": "in place of Al, 0.5 Å from the plane", "such_places_per_nm2": 0.66, "r²SCAN": {"site_without_the_guest": {"neighbours": "6 Ni at a mean 2.48 Å, 3 Ta at a mean 2.89 Å and 4 Al at a mean 2.92 Å", "Voronoi_volume_A3": 13.1}, "guest_off_that_site_A": 0.69, "guest_to_neighbours_A": {"Ta": [2.36, 2.41, 2.51], "Ni": [2.43, 2.7, 2.89, 2.95, 3.01], "Al": [3.01, 3.28, 3.3, 3.37], "N": [3.13]}, "guest_Voronoi_volume_A3": 14.8, "largest_move_of_the_host_A": 0.31, "guest_Bader_charge_e": -0.78, "segregation_energy_eV": -1.28}}, {"form": "in place of Al, 1.5 Å from the plane (the tightest site)", "such_places_per_nm2": 0.66, "r²SCAN": {"site_without_the_guest": {"neighbours": "6 Ni at a mean 2.37 Å, 1 Ta at a mean 2.63 Å and 4 Al at a mean 2.77 Å", "Voronoi_volume_A3": 11.6}, "guest_to_neighbours_A": {"Ni": [2.33, 2.35, 2.38, 2.39, 2.39, 2.61], "Ta": [2.49], "Al": [2.78, 2.81, 2.99, 3.01]}, "guest_Voronoi_volume_A3": 12.1, "largest_move_of_the_host_A": 0.22, "guest_Bader_charge_e": -0.79, "segregation_energy_eV": -1.26}}], "lowest_form": {"segregation_energy_eV": {"r²SCAN": -1.9, "PBEsol": -1.77, "RPBE": -1.69}, "agreement": "The methods agree on the sign. In r²SCAN, PBEsol and RPBE the interface binds the guest. They span 0.21 eV, or 11% of the largest."}, "cohesion": {"method": "The cell is parted between its two materials by 13 Å of vacuum, with a dipole correction, and relaxed. The change in the work of separation is the guest's energy on the faces less that in its lowest form at the interface (Rice and Wang's measure), so a positive one strengthens it and a negative one embrittles it. This is ideal brittle parting, with no plasticity, and it matters only as far as the guest gathers there. r²SCAN relaxed 4 of the potential's forms on the faces. The two materials stay joined at the cell's second interface.", "lab_check": "This sort missed its lab check, of the sign of a guest's effect on adhesion. With the guest in the lowest form that counted on either face, r²SCAN (in some cases r²SCAN+rVV10) had the right sign in 12 of 13 cases where it lowers a measured adhesion, and in 6 of 11 where it raises one (3 of 11 before we found values on oxides' faces unsound, and stopped counting them). With the guest kept on the wire's face those were 9 of 13 and 9 of 11. Most of the measurements are loose, and a bare face can be far more reactive than a real one.", "doubts": ["Some of these results are doubtful; see the notes after them."], "with_the_guest_on_the_face_of_the_wire": {"form": "1.6 Å beyond the outermost plane of the face of NiAl, with one Al site left empty 2.9 Å away", "r²SCAN": {"site_without_the_guest": {"neighbours": "6 Ni at a mean 2.51 Å and 4 Al at a mean 2.89 Å"}, "guest_off_that_site_A": 2.9, "guest_to_neighbours_A": {"Al": [2.35], "Ni": [2.36, 2.37]}, "largest_move_of_the_host_A": 0.15, "guest_Bader_charge_e": -0.73, "change_in_work_function_eV": -0.01, "segregation_energy_eV": -4.08}, "change_in_work_of_separation_eV_per_guest": {"r²SCAN": -2.18, "PBEsol": -1.72, "RPBE": -2.15}, "at_this_coverage": {"r²SCAN": {"J_m2": -0.23, "percent_of_the_clean_work": -5.6}}, "agreement": "The methods agree on the sign. In r²SCAN, PBEsol and RPBE it lowers the work of this parting, which isn't the easiest. They span 0.46 eV, or 21% of the largest."}, "with_the_guest_on_the_face_of_the_other_material": {"form": "1.8 Å beyond the outermost plane of the face of TaN, with one Al site left empty on the other face", "r²SCAN": {"site_without_the_guest": {"neighbours": "6 Ni at a mean 2.51 Å and 4 Al at a mean 2.89 Å"}, "guest_to_neighbours_A": {"Ta": [2.53, 2.53, 2.53], "N": [3.23]}, "largest_move_of_the_host_A": 0.11, "guest_Bader_charge_e": -0.7, "change_in_work_function_eV": -0.13, "segregation_energy_eV": -5.46}, "change_in_work_of_separation_eV_per_guest": {"r²SCAN": -3.56, "PBEsol": -3.07, "RPBE": -3.46}, "at_this_coverage": {"r²SCAN": {"J_m2": -0.38, "percent_of_the_clean_work": -9.2}}, "agreement": "The methods agree on the sign. In r²SCAN, PBEsol and RPBE it lowers the work of separation of the interface. They span 0.49 eV, or 14% of the largest."}, "notes_on_the_results": {"doubts": ["In r²SCAN, on the faces, the cell without the guest is magnetic, which may be an artefact.", "The clean NiAl parts more easily within itself, so this isn't where the joint would break, and its own atoms may also gain by staying on the other face."]}}, "structure": {"about": "The lowest form at the interface, relaxed in r²SCAN, in Å, from the guest outwards. The interface is normal to z.", "cell": [[-8.591, 8.099, 0.0], [-5.727, -12.149, 0.0], [-0.058, 0.435, 23.472]], "atoms": "Cl 0.00 0.00 0.00; Ni -1.47 -1.07 -1.10; Ta -0.64 1.54 1.67; Ta 1.58 -0.56 1.72; Ta -1.37 -1.43 1.57; Ni 1.91 -1.67 -0.51; Al -2.52 1.11 -0.81; Al 2.74 0.81 -0.70; Al 0.17 -1.08 -2.84; N -0.16 -0.19 3.09; Al -0.12 -3.20 -0.78; Ni -1.31 0.93 -2.89; Ni 1.51 0.97 -2.85; Ni 1.27 3.13 -0.54; Ni -1.27 3.24 -0.61; Ta 2.29 2.27 1.69; Ta 0.87 -3.41 1.66; Al 0.06 2.96 -2.67; Ta -3.59 0.64 1.63; Al 2.90 -1.10 -2.69; Al -2.75 -2.98 -0.73; N 0.58 2.65 3.14; Al -2.83 -1.04 -2.90; Ni -4.05 -0.91 -0.61; N 2.73 0.64 3.15; N -2.30 1.84 3.11; N 2.03 -2.19 3.11; Ni -1.34 -3.04 -2.83; N -0.86 -3.01 3.08; N -3.03 -1.00 3.07; Ni 1.50 -3.17 -2.71; Ta 0.10 4.22 1.70; Ni 4.39 -1.08 -0.59; Al 2.81 -3.69 -0.63; Ta 4.39 0.26 1.67; Ta -2.76 3.43 1.65; Ta -0.63 1.43 4.53; Ta 3.71 -2.57 1.64; Ni 3.81 2.92 -0.44; Ta 1.52 -0.58 4.55; Al -2.73 3.03 -2.69; Ta -1.35 -1.40 4.51; Al 2.86 2.96 -2.73; Al 0.13 0.98 -4.84; Ni -3.97 2.93 -0.56; Ta -2.05 -4.26 1.64; Ta -4.24 -2.21 1.64; Ni -4.17 0.98 -2.72; Ni -1.30 -1.03 -4.86; Ni 4.28 0.94 -2.68; Ni 1.56 -1.06 -4.84; Al 0.05 5.37 -0.68; Ni 1.16 -5.36 -0.52; Ta 2.24 2.25 4.55; Ni -1.36 -5.43 -0.56; Al -2.78 0.98 -4.79; Al -5.56 1.04 -0.67; Al 0.12 -3.08 -4.80; Al 2.95 0.98 -4.79; Ta 0.80 -3.41 4.53; Ta -3.49 0.62 4.53; Ni -1.33 2.99 -4.74; Al 2.82 4.96 -1.02; Al 5.64 1.19 -0.64; N 3.46 3.46 3.11; Al 0.05 -5.17 -2.70; Al -2.83 5.07 -0.67; N -1.59 4.67 3.12; Ni 1.51 3.03 -4.77; Ni -4.15 -3.09 -2.75; Ni -1.33 5.07 -2.71; Ni 4.29 -3.12 -2.64; N 4.87 -1.38 3.13; Ni 1.42 5.05 -2.85; N -0.16 -0.19 5.97; N 1.30 -5.03 3.13; Ta 2.98 5.09 1.61; N -5.17 1.05 3.13; N -3.75 -3.84 3.08; Ta 5.18 3.05 1.67; Ta 0.09 4.28 4.54; Al -5.60 -1.07 -2.67; Ta 4.39 0.23 4.55; Al -2.77 -3.07 -4.80; Ta -2.78 3.46 4.54; Al 2.93 -3.10 -4.74; Ni -3.84 -5.06 -0.58; Al -5.50 -3.19 -0.67; Ta 3.67 -2.61 4.54; Al -2.73 -5.10 -2.76; Ta 2.96 -5.45 1.66; N 1.28 5.49 3.10; Ta 0.11 -6.21 1.71; Ni -4.26 -1.05 -4.79; Ni 4.34 -1.06 -4.73; Ta -2.07 -4.23 4.52; Al 2.91 -5.21 -2.72; N 0.56 2.65 5.97; Ta -4.21 -2.21 4.53; N 5.59 1.44 3.14; N 2.71 0.63 5.99; N -2.31 1.84 5.98; N 1.99 -2.21 5.98; N 4.16 -4.22 3.11; N -0.87 -3.01 5.96; N -3.02 -0.99 5.97; N -1.58 -5.84 3.10; Ta -2.07 6.29 1.67; N -5.88 -1.80 3.11; Al 0.05 5.03 -4.78; Al 0.11 -1.04 -6.86; Ni -4.22 2.98 -4.70; Al 5.75 2.94 -2.70; Ni -1.34 0.98 -6.81; Ni -1.32 -5.08 -4.77; Ni 4.36 3.00 -4.74; Ni 1.57 0.97 -6.87; Ni 1.48 -5.11 -4.74; Ta 0.73 7.09 1.63; Al -2.77 -1.05 -6.78; Al 0.13 3.00 -6.78; Ta 2.95 5.09 4.52; Al -2.81 5.02 -4.70; Al -5.68 0.96 -4.71; Ni -1.51 7.31 -0.59; Ta 5.10 3.06 4.55; Al 5.78 0.97 -4.69; Al 2.99 -1.03 -6.83; Al 2.96 5.03 -4.80; Al -0.04 -7.54 -0.63; Ta -0.64 1.44 7.41; Ni -1.33 -3.07 -6.81; Ta 1.51 -0.59 7.42; Al 0.10 7.11 -2.68; Ni 1.54 -3.04 -6.85; Ta -1.36 -1.39 7.40; Ta 2.95 -5.44 4.54; N 3.42 3.47 5.97; Ta 0.09 -6.25 4.55; N -1.60 4.67 5.99; Ni 1.46 -7.23 -2.61; Ni -1.33 -7.18 -2.81; N 4.85 -1.40 5.99; Al -2.78 3.00 -6.73; N 1.28 -5.04 5.98; N -5.17 1.03 5.98; Al -5.66 -3.09 -4.70; N -3.74 -3.82 5.97; Ni -4.24 0.99 -6.74; Ta -2.06 6.30 4.55; Al 2.97 3.02 -6.83; Al -2.83 7.05 -2.67; Ta 2.22 2.25 7.41; Ni 4.41 1.00 -6.77; N -0.88 7.51 3.12; Ta 0.79 -3.43 7.41; N 1.28 5.49 5.97; Ta -3.50 0.62 7.42; N 5.57 1.43 5.99; N -4.45 3.86 5.99; Ta 0.80 7.11 4.53; N 0.57 -7.86 3.15; Ni -1.35 5.00 -6.74; N -1.59 -5.85 5.97; Al 0.10 -5.08 -6.83; Ni -4.23 -3.08 -6.74; Ta 0.08 4.28 7.40; Ni -1.39 7.05 -4.68; N -5.88 -1.81 5.99; Al 0.09 -7.14 -4.77; Ni 1.52 5.05 -6.81; Ni 4.39 -3.08 -6.75; Ta 4.37 0.21 7.43; Ni 1.52 7.05 -4.75; Ta -2.79 3.46 7.45; Ta 3.65 -2.62 7.43; Ta 2.21 -8.27 1.66; Ta -2.07 -4.23 7.41; N -0.16 -0.18 8.82; Ta -4.22 -2.21 7.43; Al -5.66 -1.04 -6.74; Al 0.08 0.94 -8.85; Al 2.92 -5.08 -6.72; Al -2.77 -5.09 -6.79; Ni -1.41 -1.06 -8.84; Ni 1.56 -1.02 -8.91; N 0.55 2.66 8.81; N 2.69 0.62 8.84; Al -2.83 0.97 -8.78; Ni -1.28 2.97 -8.70; N 1.96 -2.22 8.83; N -2.29 1.83 8.87; N -0.88 -3.01 8.83; Ta -1.37 9.13 1.67; Al 0.08 -3.04 -8.88; N -3.03 -0.99 8.84; Al 5.81 3.03 -6.76; Al 3.05 1.01 -8.87; Ta 2.94 5.09 7.40; Ni 1.73 -9.30 -0.61; Ni 1.52 2.95 -8.89; Ta 5.08 3.05 7.42; Ni -1.37 9.09 -2.63; N -0.87 7.51 5.99; Ta 2.94 -5.46 7.42; Ta 2.23 -8.28 4.55; Ta 0.07 -6.26 7.42; Ni -4.19 -1.07 -8.72; Al 0.05 7.05 -6.71; Al -2.79 -3.11 -8.80; Ta -6.37 -0.20 7.43; Al 3.03 -2.97 -8.84; N 0.56 -7.88 5.99; Ni 4.51 -0.98 -8.81; Ni 1.52 -7.12 -6.79; Ni -1.33 -7.10 -6.86; Ta -2.07 6.29 7.43; N 3.40 3.47 8.82; Al -2.78 7.05 -6.71; Ni -4.26 3.05 -8.67; Al 0.08 4.99 -8.82; N -1.60 4.68 8.85; N 4.83 -1.42 8.86; N 1.26 -5.06 8.84; Ta -1.34 9.13 4.55; Ni 1.59 -4.99 -8.86; N -5.18 1.01 8.84; Ni -1.37 -5.08 -8.86; Ta 0.80 7.12 7.42; N -3.72 -3.82 8.85; Ni 4.46 3.07 -8.86; Ta 1.47 -0.59 10.29; Ta -0.57 1.44 10.30; Ni 1.50 -9.18 -4.69; Ta -1.36 -1.37 10.28; N 1.28 5.50 8.82; Al -5.61 1.04 -8.79; Al -2.71 5.07 -8.76; N 5.54 1.42 8.86; Al 2.92 5.01 -8.86; Al 5.87 1.08 -8.79; N -4.48 3.86 8.87; N -1.59 -5.86 8.84; Ta 2.19 2.26 10.28; N -5.90 -1.82 8.87; Al -5.66 -3.04 -8.72; Ta 0.78 -3.43 10.29; Ta -3.49 0.64 10.31; Al -0.04 -0.85 -10.87; Ni 1.76 0.82 -10.90; Ta 0.09 4.33 10.24; Ta 4.33 0.20 10.30; Al 0.08 2.65 -10.88; Ni -1.82 0.98 -11.03; Ta 3.57 -2.64 10.32; Al -2.82 -1.19 -10.84; Al -2.79 3.06 -10.48; Ta -2.78 3.46 10.36; Al 0.13 -7.02 -8.86; Ni 1.42 7.04 -8.73; Ta -2.01 -4.22 10.29; Ni -1.35 7.10 -8.70; Al 3.15 -1.14 -10.86; Ni 1.41 -2.83 -10.93; Ni -1.37 9.09 -6.70; Ta -4.21 -2.16 10.36; Ni -1.39 -3.17 -10.95; N -0.87 7.50 8.86; Al 3.03 3.06 -10.86; Ni -4.29 1.23 -10.92; Ta 4.99 3.04 10.29; Ta 2.93 5.09 10.29; Ta -1.35 9.12 7.44; N 0.52 -7.90 8.84; Ni 4.58 1.18 -10.93; Al 0.10 -5.08 -10.86; Ni -4.29 -3.26 -10.72; Ta 2.92 -5.52 10.27; Ni -1.20 4.76 -10.98; Al -5.42 -0.94 -10.72; Ta 0.07 -6.32 10.31; Ni 1.34 4.89 -10.98; Al 3.04 -4.68 -10.85; Ta -2.07 6.27 10.31; Al 5.94 -0.79 -10.82; Al -3.01 -5.25 -10.79; Ni 4.89 -2.89 -11.01; Ta 0.86 7.11 10.30; Ni 1.58 -9.06 -8.75; Al -0.09 7.04 -10.74; Ni 1.80 -6.87 -10.89; Ni -1.40 -7.01 -10.98; Ta 2.13 -8.29 10.31; Ta -1.37 9.07 10.36; Al 0.32 -8.80 -10.83; Ni -1.26 9.41 -10.76"}, "run_times": ["relaxations with the learned potential PET-MAD, which propose the guest's sites, 3 runs (128 to 296 atoms): 70 to 849 s each on 16 vCPUs (AMD EPYC, Intel Xeon).", "r²SCAN relaxation, 3 runs (128 atoms): 128 to 214 s each on 8 vCPUs (AMD EPYC, Intel Xeon).", "r²SCAN single point, with a search for lower electronic states, in the DFT code, 3 runs (128 to 296 atoms): 36 to 715 s each on one H200.", "r²SCAN single point, with a search for lower electronic states, in the DFT code (128 atoms): 444 s on 16 vCPUs (Intel Xeon).", "PBEsol stresses of the perfect crystal, for its lattice, in the DFT code (2 atoms): 5 s on 16 vCPUs (AMD EPYC).", "PBEsol single point, with a search for lower electronic states, in the DFT code (128 atoms): 106 s on 16 vCPUs (AMD EPYC).", "PBEsol single point, with a search for lower electronic states, in the DFT code, 3 runs (128 to 296 atoms): 19 to 63 s each on one H200.", "RPBE stresses of the perfect crystal, for its lattice, in the DFT code (2 atoms): 7 s on 16 vCPUs (AMD EPYC).", "RPBE single point, with a search for lower electronic states, in the DFT code (128 atoms): 83 s on 16 vCPUs (AMD EPYC).", "RPBE single point, with a search for lower electronic states, in the DFT code, 3 runs (128 to 296 atoms): 23 to 207 s each on one H100.", "r²SCAN relaxation, 9 runs (296 atoms): 804 to 1,704 s each on 16 vCPUs (AMD EPYC, Intel Xeon, Intel Xeon 6975P-C).", "r²SCAN single point, with a search for lower electronic states, in the DFT code, 7 runs (296 atoms): 1,531 to 4,073 s each on 32 vCPUs (AMD EPYC, Intel Xeon).", "PBEsol single point, with a search for lower electronic states, in the DFT code (296 atoms): 2,024 s on 32 vCPUs (AMD EPYC 9755).", "RPBE single point, with a search for lower electronic states, in the DFT code (296 atoms): 1,038 s on 32 vCPUs (Intel Xeon).", "RPBE single point, with a search for lower electronic states, in the DFT code, 2 runs (296 atoms): 45 to 95 s each on one H200.", "r²SCAN relaxation (296 atoms): 26 s on one H200.", "r²SCAN relaxation, 5 runs (296 atoms): 530 to 1,068 s each on 32 vCPUs (AMD EPYC, Intel Xeon).", "r²SCAN single point, with a search for lower electronic states, in the DFT code, 2 runs (296 atoms): 171 to 235 s each on one H100.", "PBEsol single point, with a search for lower electronic states, in the DFT code, 2 runs (296 atoms): 70 to 112 s each on one H100."]}